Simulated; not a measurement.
{"formula": "BaMgAl2Si", "space_group": "Imm2", "property": "orbital make-up of the electronic states", "method": {"name": "r²SCAN, with Löwdin's projections of the states", "program": "our DFT code", "known_error": "In our tests on 61 crystals, our DFT code and VASP agreed within 0.05 eV on a centre and 1 point on a share nine times in ten, but another choice of orbitals often changes a share by 10 to 60% of itself, and typically moves a centre by 0.1 eV, or by 0.3 for an early metal's d and 0.7 for a metal's p."}, "notes": ["Our DFT code projects the states on free atoms' orbitals, made orthogonal by Löwdin's method, and our own script averages over energy, so counts and shares are approximate.", "A shell's centre is the mean energy of the middle 80% of its filled states, over all its element's atoms, and its marks are the means around their 10% and 90% points. Its count includes its share of the bonds, so a formally empty shell has one too.", "Energies are from the Fermi level, and states are counted down to −17 eV. A shell may have gaps between its marks, so its centre is a mean and needn't be a level. Weight in a distant band can pull a mark far out, and the centre too.", "Densities of states are of both spins, and are converged to about 5%, except beside narrow peaks and in dips. Those at the Fermi level are averaged over about 0.1 eV, so beside a steep edge they take in its tail.", "The rest of the states lies in shells that aren't named, such as most elements' outer s, or in no orbital, as between the atoms. Most metals' empty p shells aren't projected on, so their neighbours' counts and shares take in part of that weight.", "The empty d shell of Ba is projected on for the shares, and not for the counts.", "The d shell of Ba is wide enough to take in part of the neighbours' states, so its weight at the Fermi level can be too high.", "These states are calculated without spin–orbit coupling, which would split Ba 5p."], "values": {"filled_shells": {"Ba 5p": {"electrons_per_atom": 6.0, "centre_eV": -13.8, "lower_mark_eV": -13.9, "upper_mark_eV": -12.8}, "Al 3p": {"electrons_per_atom": 2.6, "centre_eV": -2.89, "lower_mark_eV": -7.7, "upper_mark_eV": -0.8}, "Si 3p": {"electrons_per_atom": 3.6, "centre_eV": -2.82, "lower_mark_eV": -5.6, "upper_mark_eV": -1.1}}, "states_at_the_fermi_level_per_eV_per_atom": 0.23, "mean_states_per_eV_per_atom_in_ranges_from_the_fermi_level": {"−1.5 to 0 eV": 0.37, "−0.3 to 0 eV": 0.22, "0 to 0.3 eV": 0.26, "0 to 1.5 eV": 0.4}, "shares_at_the_fermi_level_percent": {"Al 3p": 39, "Ba 5d": 23, "Si 3p": 14, "the rest": 24}, "states_at_the_fermi_level_per_eV_per_atom_of_its_element": {"Ba 5d": 0.27, "Al 3p": 0.23, "Si 3p": 0.17}}, "structure": {"cell": {"a": 4.601, "b": 4.628, "c": 11.124}, "sites": [["Ba", "2a", 0, 0, 0], ["Mg", "2b", 0, 0.5, 0.2574], ["Al", "2a", 0, 0, 0.6178], ["Al", "2b", 0, 0.5, 0.753], ["Si", "2a", 0, 0, 0.388]], "relaxed_in": "r²SCAN", "starting_structure": "a calculated one from the Alexandria database"}, "ground_state": {"method": "r²SCAN", "program": "our DFT code", "energy_above_hull_meV_per_atom": 48, "magnetic_order": "none"}, "notes_on_the_results": {"notes": ["Within 1.5 eV of the Fermi level the density of states, per eV and atom and averaged over about 0.1 eV, is highest (0.69) at −1.45 eV. It stays above half of that from −1.63 to −0.73 eV, which reaches beyond those 1.5 eV. Within 1.5 eV of the Fermi level it is lowest (0.21) at +0.05 eV."]}, "run_times": {"this_property": ["Our DFT code, r²SCAN single point with density of states, 2 runs (5 atoms, 8×8×8 k-mesh, 16×16×16 k-mesh for the density of states): 17 to 19 s each on 16 vCPUs (AMD EPYC).", "Of these, the runs added for the analysis of the shells (methods run: r²SCAN) used 5.1 vCPU-minutes.", "Of these, the runs added for the analysis of the Fermi level (methods run: r²SCAN) used 4.5 vCPU-minutes.", "A calculation may also rest on runs that weren't added for it."]}}